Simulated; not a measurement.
{"what": "Modifying a surface, as before an etch: added N, on bare Si(111), with adatoms and rest atoms (2×2)", "coverage": "2 N atoms in the cell, which is 1.3 per nm², or 1/6 for each (1×1) cell of the unreconstructed face", "series": "The coverage changes, through 2, 4, 6, 12, 18 and 24 in the cell.", "method": "Plane-wave PAW DFT in our DFT code, with a smooth cutoff centred on 570 eV, a Γ-centred 3×3 mesh, a dipole correction, and Gaussian smearing of 0.02 eV, extrapolated to zero. Slabs and gases were relaxed in r²SCAN+rVV10. RPBE, rev-vdW-DF2 and HSE06 are single points on the r²SCAN+rVV10 structures and lattice, and of those only rev-vdW-DF2 has dispersion. The cell keeps the untreated lattice, so a modified layer can be strained. Energies have no zero-point, thermal or spin–orbit terms, and none is a barrier. Each slab's energy had a search for lower electronic states, spin-polarised ones included (a lighter one in HSE06). Each gas is the lowest of a few shapes, in each functional's own lowest spin, which needn't be the measured ground state.", "starting_surface": "H₁₂Si₇₅, over 153.5 Å². The slab was cut from the bulk crystal, with 3 bilayers, adatoms on T4 sites and an H-capped back. The lowest bilayer and its H are held. The (2×2) pattern is a model of the real face's larger 7×7 reconstruction.", "search": "Basin hopping with short anneals, on the learned potentials PET-MAD-XS and PET-MAD-S (1.6), which have no spin, tried 3,867 structures, with the added atoms on the surface, in its bonds and beneath it. The surface's own atoms could move, but none was added or lost. A structure didn't count if a molecule had come off, if two like added atoms had bonded, if one lay among the held atoms, or if it stood over 6 Å above the starting top. DFT calculated 12 of them and relaxed 3, with PET-MAD-S choosing the optimiser's steps. The lowest in this cell needn't be the real surface's form, nor one that it can reach.", "known_errors": "This kind's check against measurements passed for structures, and missed for energies and levels. In r²SCAN+rVV10, 25 bond lengths of adatoms on metals, Si and Ge were off by a mean 1.3% (0.03 Å), and the commonest site was right in all 30 layers, though for I on Ni(100) the lowest structure was a rebuilt one, and not the measured overlayer. It overbound H, O, Cl and I on metals by a mean 12% of the bond to the free atom (0.41 eV in 14 cases, against a mark of 8%), and by 28% in the four with a halogen. On those 14, rev-vdW-DF2 erred by 12% and RPBE by 5%. They take the lowest calculated coverage, which can be below the measured one. In r²SCAN+rVV10, eight changes of a work function, ionisation energy or electron affinity were off by a mean 38% (0.51 eV, against a mark of 25%), and 11 of 12 measured signs were right. The largest error was 87% (2.6 eV), for O on diamond, where the search found a rebuilt layer that the real surface needn't have. No binding energy was checked on a semiconductor. Against nine measured enthalpies of reactions among main-group gases, the bare electronic energies were off by a mean 2% (0.16 eV) in r²SCAN+rVV10, 8% in RPBE, 5% in rev-vdW-DF2 and 2% in HSE06. Against four of tungsten's fluorides, which also lack spin–orbit coupling, r²SCAN+rVV10 overbound by a mean 7% (0.9 eV). Removal energies haven't been checked against measurements, and aren't etch rates. They can jump by several eV between coverages, with how well the hole heals. Of about 1,600 whose remaining atoms another calculation also reached, a fifth were over 10% lower with the rest in its lowest known form. RPBE's removal energies can be far below the others'. In one test each on Si, TiN and HfO₂, relaxing the slabs in RPBE at its own volume raised them by 1, 5 and 19% (up to 0.65 eV), which closed under a fifth of that difference. A second search, twice as hard and from another seed, ended over 0.05 eV a cell above or below the first in 3 of 78 plain overlayers, and in 33 of 76 rebuilt layers. Those 33 differed by a median 3% of the mean reaction energy (0.04 eV), and four by over 10%. On the same structures and one k-point, VASP differed from our DFT code by a mean 0.7% in both 173 reaction energies (0.01 eV) and 100 removal energies (0.03 eV). Lower structures can still have been missed. A rebuilt layer's shift of levels depends on the structure that its search ended in, which all the methods share. In 76 such layers a second search moved it by a mean 22% (0.24 eV) in r²SCAN+rVV10, and by up to 2 eV, with a change of sign. It moved 78 plain overlayers' shifts by a mean 4%, and seven of those by 0.05 to 0.5 eV.", "lowest_structure_in_r²SCAN+rVV10": "Back bonds broken in the cell: 3. Added atoms that lie beneath a neighbour: 1.", "reaction_energies_eV (negative is downhill)": [{"reaction": "1/2 N₂(g) → N(surface)", "mean_from_the_starting_surface": {"r²SCAN+rVV10": -1.0, "RPBE": -0.41, "rev-vdW-DF2": -0.88, "HSE06": -0.81}, "methods_on_its_sign": "they agree"}, {"reaction": "N(g) → N(surface)", "mean_from_the_starting_surface": {"r²SCAN+rVV10": -5.8, "RPBE": -5.47, "rev-vdW-DF2": -6.04, "HSE06": -5.72}, "methods_on_its_sign": "they agree"}, {"reaction": "NH₃(g) → N(surface) + 3/2 H₂(g)", "mean_from_the_starting_surface": {"r²SCAN+rVV10": -0.01, "RPBE": 0.39, "rev-vdW-DF2": -0.04, "HSE06": 0.3}, "methods_on_its_sign": "they disagree"}], "taking_off_an_atom": {"about": "The energy to take one atom of the surface into the gas, alone or with ligands from within 5 Å. PET-MAD-S ranked up to 12 unlike atoms that have enough within that reach, mostly with only their own and the nearest others, and DFT relaxed what the easiest of those left behind. That had no further search, so each value is an upper bound on its reaction's energy in this cell. A lone atom was taken from a modified site. Bonds and moves are net changes, since a like atom can drop into the hole. Only these products were tried.", "from_this_surface": [{"leaves_as": "Si(g)", "its_unpaired_electrons_in_r²SCAN+rVV10": 2, "energy_eV": {"r²SCAN+rVV10": 5.49, "RPBE": 4.71, "rev-vdW-DF2": 5.2, "HSE06": 5.3}, "methods_on_the_sign": "they agree", "bonds_cut": {"Si–Si": 2, "Si–N": 1}, "net_bonds_gained_by_the_rest": {"Si–N": 1, "Si–Si": -1}, "atoms_tried": 4, "largest_move_of_the_rest_Å": 0.69}], "from_the_starting_surface": [{"leaves_as": "Si(g)", "its_unpaired_electrons_in_r²SCAN+rVV10": 2, "energy_eV": {"r²SCAN+rVV10": 5.23, "RPBE": 4.85, "rev-vdW-DF2": 5.2, "HSE06": 5.11}, "methods_on_the_sign": "they agree", "bonds_cut": {"Si–Si": 4}, "atoms_tried": 5, "largest_move_of_the_rest_Å": 0.53}]}, "the_modified_layer": {"about": "All in r²SCAN+rVV10, as means over each group. For the surface's own atoms, two numbers are the values before and after the modification. Bonds are judged by distance. A back bond joins two of the starting surface's atoms, other than H and terminal groups, and counts as broken once it's 25% longer or another atom has gone into it. ICOHP (more negative for a stronger covalent bond, and not a bond energy) and the bond order ICOBI come from our DFT code's own, still provisional projection, and compare only between bonds of the same elements. Bader's charges are left out where their basins are in doubt. Löwdin's depend on the projection, and show only trends.", "added_atoms": [{"atoms": "1 N, bonded to 3 Si", "height_over_those_Å": 0.08, "Bader_charge_e": -2.34, "Löwdin_charge_e": -0.91, "N–Si": {"length_Å": 1.753, "range_Å": [1.72, 1.8], "ICOHP_eV": -7.42, "ICOBI": 0.84}}, {"atoms": "1 N, bonded to 3 Si, with at least one of those over 0.6 Å above it", "height_over_those_Å": 0.07, "Bader_charge_e": -2.33, "Löwdin_charge_e": -0.92, "N–Si": {"length_Å": 1.771, "range_Å": [1.73, 1.81], "ICOHP_eV": -7.37, "ICOBI": 0.82}}], "lowest_and_highest_added_atom_over_the_starting_top_Å": [-1.5, -1.02], "mean_distance_to_the_nearest_like_added_atom_Å": {"N": 2.48}, "the_surface's_atoms": [{"atoms": "2 Si, bonded to 1 N of the added atoms", "rise_Å": 0.05, "Bader_charge_e": [0.2, 0.88], "change_of_Löwdin_charge_e": 0.4, "back_bonds_an_atom": {"before": 3.5, "kept": 2.5, "broken": 1.0}, "kept_back_bonds": {"to": "Si", "length_Å": [2.375, 2.389], "ICOHP_eV": [-5.38, -5.3], "ICOBI": [0.93, 0.901]}}, {"atoms": "2 Si, bonded to 2 N of the added atoms", "rise_Å": 0.14, "Bader_charge_e": [-0.04, 1.56], "change_of_Löwdin_charge_e": 0.83, "back_bonds_an_atom": {"before": 4.0, "kept": 2.0, "broken": 2.0}, "kept_back_bonds": {"to": "Si", "length_Å": [2.417, 2.392], "ICOHP_eV": [-4.77, -5.0], "ICOBI": [0.853, 0.783]}}], "broken_back_bonds_in_the_cell": 3}, "levels_eV": {"about": "The edges are the highest filled and lowest empty levels on the mesh, from the vacuum over the top face. The whole slab's are often states of its untreated back, so the upper half's take only levels with a third or more of their weight above about the starting slab's middle, and can jump by 1 eV or more as a level crosses that share. They are a thin slab's, which may be surface states, and aren't the bulk's ionisation energy or electron affinity.", "edges": {"r²SCAN+rVV10": {"before": {"whole_slab": [-5.07, -4.35], "upper_half": [-5.07, -4.35]}, "after": {"whole_slab": [-4.86, -4.34], "upper_half": [-4.86, -4.34]}}, "HSE06": {"before": {"whole_slab": [-5.21, -4.15], "upper_half": [-5.21, -4.15]}, "after": {"whole_slab": [-5.0, -4.15], "upper_half": [-5.0, -4.15]}}}, "rise_of_the_vacuum_level_over_the_held_atoms'_potential": {"r²SCAN+rVV10": -0.03, "RPBE": -0.03, "rev-vdW-DF2": -0.03, "HSE06": -0.02}}, "other_structures": {"others_that_r²SCAN+rVV10_relaxed_to_within_0.01_to_0.2_eV_a_cell": 1, "some_with_other_sites_or_bonds (which needn't be the next lowest)": [{"r²SCAN+rVV10_energy_above_this_one_eV_a_cell": 0.1, "added_atoms": "2 N bonded to 3 Si, with at least one of those over 0.6 Å above it. Broken bonds of the surface's own: 3."}]}, "structure": {"about": "Relaxed in r²SCAN+rVV10, in Cartesian Å, and without its 51 deepest atoms.", "cell": [[13.315, 0.0, 0.0], [-6.657, 11.531, 0.0], [0.0, 0.0, 29.0]], "added": ["N 7.41 4.71 10.71", "N 5.78 6.52 10.23"], "others": ["Si 4.28 3.42 11.90", "Si -2.15 7.63 11.75", "Si 4.41 11.50 11.72", "Si 8.70 3.58 11.23", "Si -4.44 11.52 11.04", "Si 2.41 7.52 10.98", "Si 5.70 4.90 10.84", "Si -4.23 7.80 10.48", "Si 5.48 1.71 10.47", "Si 12.04 1.83 10.47", "Si -1.08 9.39 10.46", "Si 2.26 3.69 10.46", "Si -1.17 5.76 10.44", "Si 2.34 11.37 10.44", "Si 5.52 9.75 10.42", "Si 10.79 3.84 9.96", "Si 1.28 9.32 9.93", "Si 7.83 1.82 9.93", "Si 1.08 1.74 9.92", "Si -5.46 9.77 9.91", "Si 1.21 5.79 9.91", "Si -2.37 11.33 9.90", "Si 4.51 7.69 9.83", "Si 7.51 6.20 9.81", "Si 4.31 3.38 9.39", "Si -2.16 7.60 9.34", "Si 4.43 11.53 9.32", "Si 11.09 3.85 7.54", "Si 1.11 9.60 7.53", "Si 7.76 1.90 7.53", "Si 1.10 1.94 7.52", "Si -2.21 11.52 7.51", "Si 1.10 5.73 7.51", "Si -5.55 9.61 7.50", "Si 4.46 7.73 7.46", "Si 7.75 5.83 7.46"]}, "run_times": ["r²SCAN+rVV10 relaxation of the starting surface in our DFT code, with other functionals' single points (87 atoms): 509 s on 16 vCPUs (AMD EPYC).", "r²SCAN+rVV10 relaxations of a gas in our DFT code, with other functionals' single points, 5 runs (1 to 4 atoms): 29 to 470 s each on 8 vCPUs (AMD EPYC, Intel Xeon).", "relaxations with the treatment undone, on the learned potential PET-MAD-S (1.6): 46 s on 16 vCPUs (AMD EPYC 9755).", "r²SCAN+rVV10 relaxations of the surfaces that products leave behind, in our DFT code, with other functionals' single points, 2 runs (86 to 88 atoms): 1,273 to 2,824 s each on 16 vCPUs (AMD EPYC, AMD EPYC 9755).", "HSE06 single points in our DFT code, from r²SCAN+rVV10's states, 2 runs (87 to 89 atoms): 59 to 68 s each on one H100.", "basin hopping on the learned potentials PET-MAD-XS and PET-MAD-S (1.6), 2 runs (89 atoms): 658 to 659 s each on 16 vCPUs (AMD EPYC).", "r²SCAN+rVV10 relaxations of a coverage's candidates in our DFT code, with other functionals' single points (89 atoms): 4,537 s on 16 vCPUs (AMD EPYC 9755)."]}